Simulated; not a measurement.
{"formula": "TiFe4Pd", "space_group": "F-43m", "property": "magnetic moments under pressure", "method": {"name": "r²SCAN, from cells of slightly less and more volume with the shape and atoms relaxed, at 0 K", "program": "dft", "known_error": "In our tests of r²SCAN on three strongly magnetic metals, the net moment's fall with pressure was within 12% of the measured one in two of them, but three times too small in YFe₂, and in 29 crystals whose d ln m/d ln V was 1 or more, another meta-GGA found no magnetic order in half, and typically differed by a factor of two in the rest."}, "notes": ["The remaining notes are on the crystal's structure and ground state.", "r²SCAN puts the magnetic metals Cr, Fe and Co too low in energy beside many of their compounds, so one that has been made can seem unstable, most of all where that element is among its competing phases.", "r²SCAN can give a metal moments that are too large, or that the real one lacks, and can choose the wrong order."], "structure": {"cell": {"a": 6.808}, "sites": [["Ti", "4a", 0, 0, 0], ["Fe", "16e", 0.6255, 0.6255, 0.6255], ["Pd", "4c", 0.25, 0.25, 0.25]], "relaxed_in": "r²SCAN", "starting_structure": "a calculated one from the Alexandria database"}, "values": {"log_moment_slope_with_log_volume": 0.82, "hydrostatic_bulk_modulus_GPa": 157}, "ground_state": {"method": "r²SCAN", "program": "dft", "energy_above_hull_meV_per_atom": 93, "magnetic_order": "ferrimagnetic"}, "notes_on_the_results": {"notes": ["With 2% less and more volume (steps of 0.02 in ln V), and the shape and atoms relaxed, in the same magnetic order, the pressure changes by +3.29 and −3.00 GPa, which is a bulk modulus of 157 GPa.", "The integral of the spin density's size, which is 2.20 μB per atom, changes by −1.66% when squeezed and by +1.61% when stretched, so d ln m/d ln V is 0.82. The net moment changes by −0.068 and +0.072 μB per formula unit."]}, "run_times": {"this_property": ["r²SCAN relaxation in a fixed cell, 3 runs (6 atoms, 10×10×10 k-mesh, spin-polarised): from 13 s (1 step) to 15 s (3 steps) on 16 vCPUs (Intel Xeon), summing to 42 s."]}}